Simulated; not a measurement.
{"material": "amorphous Si₅₆Al₄₄ oxynitride with 9% N", "nominal_atomic_percent": {"Al": 16.28, "N": 5.67, "O": 57.34, "Si": 20.72}, "how_its_cells_were_made": "The learned potential PET-MAD-S 1.6 cooled 6 melts of about 100 atoms (starting temperature 3800 to 4400 K) at 84 to 96 K/ps, with its pressure corrected to DFT's, to 45% of their starting temperature, and then to 300 K in a few ps. VASP, in r²SCAN+rVV10 without spin, then relaxed each glass's atoms and volume at 0 K. Springs kept the hot anions from pairing. So fast a quench leaves more disorder than a real glass has, and the composition may really crystallise or unmix.", "cell": "Number 4 of 6. One cell's values scatter about the glass's.", "atoms_in_the_cell": {"Al": 16, "N": 6, "O": 57, "Si": 21}, "structure": {"method": "A learned potential's quench, last relaxed in r²SCAN+rVV10 by our DFT code.", "cubic_cell_side_angstrom": 10.763, "positions_angstrom": {"Al": [[8.92, 7.74, 1.45], [8.7, 6.46, 4.58], [6.12, 4.34, 9.91], [7.97, 6.63, 7.9], [3.6, 8.91, 6.66], [5.73, 8.39, 1.42], [0.38, 2.58, 9.93], [9.93, 0.48, 8.38], [10.26, 5.86, 9.87], [6.04, 7.49, 5.66], [4.55, 0.3, 7.99], [9.91, 3.87, 5.89], [8.94, 4.35, 0.8], [1.34, 0.52, 4.26], [9.48, 9.54, 3.24], [4.1, 0.96, 0.41]], "N": [[9.61, 9.46, 1.42], [9.77, 3.99, 9.88], [5.48, 9.16, 10.49], [2.11, 3.25, 9.8], [9.54, 3.62, 2.33], [4.44, 7.29, 6.5]], "O": [[3.21, 10.21, 0.27], [5.7, 0.54, 4.22], [9.0, 7.68, 3.3], [7.1, 2.61, 2.85], [8.33, 1.17, 1.13], [3.75, 9.53, 8.4], [9.02, 4.33, 7.27], [4.42, 4.53, 6.54], [2.2, 8.89, 5.68], [3.36, 2.29, 1.25], [1.19, 4.41, 3.47], [4.8, 3.62, 9.08], [8.14, 10.03, 10.0], [7.49, 5.21, 8.97], [1.12, 6.12, 10.1], [2.92, 5.74, 8.17], [1.42, 7.81, 8.12], [3.08, 4.97, 1.1], [5.76, 1.37, 0.77], [8.65, 1.12, 7.38], [8.88, 2.96, 4.89], [7.19, 7.98, 8.6], [0.76, 3.44, 6.23], [2.89, 2.38, 7.41], [3.97, 1.28, 9.35], [9.35, 6.14, 0.64], [6.32, 9.3, 2.71], [5.4, 5.66, 10.71], [10.26, 9.58, 8.15], [7.45, 2.71, 8.89], [4.15, 10.67, 6.28], [7.36, 7.87, 0.61], [1.02, 7.15, 3.92], [4.48, 7.25, 1.78], [6.25, 0.35, 8.18], [9.73, 6.9, 8.42], [10.2, 5.47, 5.04], [6.43, 9.13, 5.4], [3.18, 7.67, 10.06], [6.2, 2.42, 6.68], [7.27, 3.63, 0.5], [5.32, 4.83, 2.39], [7.86, 5.11, 3.54], [10.51, 7.99, 6.06], [0.93, 3.25, 1.13], [2.23, 5.7, 5.63], [6.03, 6.71, 4.12], [8.27, 10.45, 4.04], [0.32, 9.72, 4.07], [0.58, 1.77, 3.33], [3.01, 0.25, 3.88], [0.42, 1.78, 8.23], [4.1, 2.32, 5.1], [10.14, 0.88, 10.19], [1.24, 0.85, 5.96], [7.73, 6.7, 6.12], [6.08, 4.06, 4.76]], "Si": [[1.06, 5.63, 4.52], [6.16, 5.21, 3.67], [7.15, 1.56, 7.7], [3.44, 2.8, 8.9], [2.2, 6.79, 9.15], [1.36, 2.12, 6.9], [10.67, 8.14, 7.69], [8.34, 3.42, 3.48], [4.51, 5.74, 1.26], [6.71, 10.02, 4.09], [4.22, 0.73, 4.8], [9.09, 10.7, 0.39], [3.87, 9.12, 10.04], [7.03, 8.8, 9.97], [2.52, 3.51, 0.67], [0.37, 3.21, 2.67], [3.53, 5.87, 6.66], [5.16, 3.3, 5.81], [8.52, 3.91, 8.7], [0.9, 8.42, 4.94], [7.03, 2.11, 1.3]]}}, "density": {"method": "The volume that VASP's r²SCAN+rVV10 gave after the learned potential's quench.", "known_error": "It was 4% from the measured density (root mean square) in 45 oxide glasses and dense films.", "g_per_cm3": 2.69}, "thermal_conductivity": {"method": "Calculated by the harmonic theory of Allen and Feldman, in r²SCAN+rVV10 without spin, by our plane-wave PAW DFT code. That relaxed the cell's atoms again at its volume, to 0.003 eV/Å, and found its force constants by perturbation theory, at 500 eV and Γ. They were interpolated to 4×4×4 wavevectors, with the long-ranged forces of the Born charges. A mode's diffusivity sums its couplings to the others by the heat flux, and we gave that sum's delta function a Gaussian's standard deviation of 1.5 meV, which is four spacings of the lower half of the modes. The modes have Bose–Einstein statistics, and the structure is frozen at every temperature. Anharmonicity, the long free paths of sound waves, any electrons' heat and a film's interfaces are left out.", "known_error": "It usually reads low, and it failed its check on films. For about 55 bulk oxide glasses at room temperature, it gave a median 0.8 of the measured value, and 0.65 to 1.1 for eight in ten. About a quarter of those were measured as diffusivities, which we multiplied by our own heat capacities. For 19 oxide and nitride films the median was 0.8 too, but that range was 0.5 to 1.6, and it predicted the changes between one laboratory's films no better than assuming none. In–Zn and In–Ga–Zn oxides read 0.45 to 0.75, and no oxide of Hf or Zr could be checked. Other temperatures are nearly unchecked, and the cold values can be much lower still, as Si₃N₄'s was at 100 K.", "at_300_k_w_per_m_k": 1.07, "along_x_y_and_z_at_300_k_w_per_m_k": [1.12, 1.06, 1.03], "by_temperature_w_per_m_k": {"100 K": 0.473, "150 K": 0.699, "200 K": 0.863, "250 K": 0.982, "300 K": 1.07, "400 K": 1.19, "500 K": 1.26, "600 K": 1.31}}, "dielectric_response": {"method": "Perturbation theory in r²SCAN+rVV10 by our DFT code, on a shifted 2×2×2 mesh, with the ions' part from the harmonic modes at Γ. One soft mode can dominate that part in a cell.", "known_error": "These weren't themselves checked against measurements. In 356 oxide cells both constants were a median 2% above those of a method in VASP, whose static constant erred by about 25% against measured oxides. That one was 1.6 to 1.8 times too high for five of nine films with much La or Zr, and only 0.4 to 0.6 of the four highest measured constants, those of Nb₂O₅, SrTa₂O₆, LaLuO₃ and a bismuth borate.", "electronic_dielectric_constant": 2.59, "static_dielectric_constant": 5.85, "mean_born_charges_e": {"Al": 2.72, "N": -2.02, "O": -1.73, "Si": 3.19}}, "run_times": ["r²SCAN+rVV10 relaxation, perturbation theory with a field and Allen–Feldman sums in our DFT code (100 atoms): 447 s on 16 vCPUs (AMD EPYC)."]}